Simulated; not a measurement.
{"formula": "RuSb2", "space_group": "Pnnm", "property": "the elastic constants, and the bulk, shear and Young's moduli, in HSE06+D3", "method": {"name": "small strains in HSE06, starting from the crystal as relaxed in HSE06+D3", "program": "dft", "run_in": "HSE06+D3", "as_run": ["The DFT code strained the relaxed crystal in HSE06+D3. Its stresses aren't corrected for its coarse k-mesh, since r²SCAN may not hold this insulator's state."], "in_general": "The crystal is relaxed in HSE06, with D3 dispersion if its ground state is in HSE06+D3 or has layers, chains or molecules, and strained slightly along each independent direction, in its magnetic order. Each cell's atoms are relaxed on a coarse k-mesh, and r²SCAN's change of stress on a fine one corrects for that, except in magnetic, correlated or nearly gapless insulators. The moduli are Hill's means at 0 K. The DFT code relaxes the crystal and each strained cell's atoms, and gives the stresses. Our own scripts combine them and fit the constants."}, "notes": ["The DFT code strained the relaxed crystal in HSE06+D3. Its stresses aren't corrected for its coarse k-mesh, since r²SCAN may not hold this insulator's state."], "structure": {"cell": {"a": 5.875, "b": 6.592, "c": 3.119}, "sites": [["Ru", "2a", 0, 0, 0], ["Sb", "4g", 0.1807, 0.3584, 0]], "relaxed_in": "HSE06+D3", "starting_structure": "a measured one from the Crystallography Open Database"}, "values": {"bulk_modulus_in_HSE06+D3_in_GPa": 153, "shear_modulus_in_HSE06+D3_in_GPa": 103, "Young's_modulus_in_HSE06+D3_in_GPa": 252}, "notes_on_the_results": {"notes": ["Elastic constants in GPa (atoms relaxed under strains of about 1%, x along a and y in the plane of a and b): C₁₁ = 297, C₁₂ = 114, C₁₃ = 88.1, C₂₂ = 351, C₂₃ = 37.2, C₃₃ = 264, C₄₄ = 58.3, C₅₅ = 118, C₆₆ = 145.", "A polycrystal, by Hill's mean: bulk modulus 153 GPa, shear modulus 103 GPa, Young's modulus 252 GPa, Poisson's ratio 0.22."]}, "run_times": {"this_calculation": ["HSE06+D3 relaxation in a fixed cell for the elastic constants, 7 runs (6 atoms, 72 k-points): from 1.8 min to 7.7 min (both of those: 5 steps) on 16 vCPUs (AMD EPYC), summing to 23 min."]}}